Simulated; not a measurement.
{"formula": "VMoF6", "space_group": "Fm-3m", "property": "electronic permittivity and Born charges", "method": {"name": "HSE06 perturbation theory, with the ions held, on the structure from r²SCAN+U (U = 1 eV on V and 2.7 eV on Mo), in its magnetic order and averaged over that order's domains", "program": "dft", "known_error": "In our tests of HSE06 on 15 magnetic insulators, beside four in which it gave no value or didn't finish, the electronic permittivity was typically 6% from the measured one, and no crystal's mean error was much over 10%, except in two compounds of Eu, whose values were 20 and 51% too high, but no tested crystal had a moment on a 4d or 5d metal."}, "notes": ["The indices and the reflectance, at normal incidence, hold well below the gap and above the vibrations, and the polarisability is by Clausius and Mossotti's relation.", "Tensors have x along a and y in the plane of a and b, and a Born tensor is that of the atom at its site's listed position, with a row for each direction of the field.", "The remaining notes are on the crystal's structure and ground state.", "The gap in r²SCAN+U may be too narrow, but a U on Mo or W can also open a gap in a crystal that is really a metal.", "r²SCAN+U can choose the wrong magnetic order, or give one to a crystal that really has none."], "caution": "Some of these results are doubtful; see the notes after them.", "structure": {"cell": {"a": 7.98}, "sites": [["V", "4a", 0, 0, 0], ["Mo", "4b", 0.5, 0.5, 0.5], ["F", "24e", 0.2424, 0, 0]], "relaxed_in": "r²SCAN+U (U = 1 eV on V and 2.7 eV on Mo)", "starting_structure": "a calculated one, made by putting other elements into a structure from the Materials Project or the Crystallography Open Database and relaxing it with the learned potential PET-OMat"}, "values": {"electronic_permittivity": 2.37, "refractive_index": 1.54, "principal_refractive_indices": [1.539, 1.539, 1.539], "birefringence": 0.0, "reflectance_below_the_gap": 0.045, "electronic_polarisability_Å3_per_formula_unit": 9.51, "electronic_permittivity_tensor": [[2.37, 0, 0], [0, 2.37, 0], [0, 0, 2.37]], "born_charges_e": [{"site": "V", "mean": 3.97}, {"site": "Mo", "mean": 3.64}, {"site": "F", "mean": -1.27, "tensor": [[-2.76, 0, 0], [0, -0.52, 0], [0, 0, -0.52]]}]}, "ground_state": {"method": "r²SCAN+U", "program": "dft", "energy_above_hull_meV_per_atom": 27, "magnetic_order": "ferrimagnetic"}, "notes_on_the_results": {"notes": ["The structure's stability wasn't tested in HSE06. In r²SCAN+U a vibration at Γ is imaginary, at 57i cm⁻¹.", "The remaining notes are on the crystal's structure and ground state.", "The crystal lies 27 meV per atom above another structure of this formula, one built by analogy with a form of CrMoF₆, in space group R-3."]}, "run_times": {"this_property": ["HSE06 single point (8 atoms, 50 k-points, spin-polarised): 34 s on 16 vCPUs (Intel Xeon).", "HSE06 DFPT permittivity and Born charges with their ground state (8 atoms, 50 k-points, further k-points of its own for the field's response, spin-polarised): 3.3 min on 16 vCPUs (Intel Xeon).", "Together these used 62 vCPU-minutes."]}}